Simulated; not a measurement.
{"formula": "CuAlSe2", "space_group": "P-4m2", "property": "lattice thermal conductivity", "of": {"temperature_K": 600}, "method": {"name": "the phonons' Boltzmann equation with three-phonon, four-phonon and isotope scattering, and wave-like tunnelling between branches, on forces from r²SCAN+rVV10", "program": "The DFT code, phono3py 4.13 and FourPhonon 1.3, with our own scripts for the force constants", "known_error": "In our tests near 300 K, some in PBEsol, crystals that were too anharmonic for this method or had imaginary modes came out at 0.3 to 4 times the measured value."}, "notes": ["The crystal is taken as perfectly ordered, and any mixing of its elements on one kind of site, as in a solid solution, would usually lower the conductivity, and greatly if their masses differ widely.", "Wavevectors q are in the reciprocal axes of the conventional cell.", "The remaining notes are on the crystal's structure and ground state.", "r²SCAN+rVV10 puts Cu's and Ag's filled d levels too high, so such a compound's gap is typically 0.6 to 1.1 eV too narrow, and can close."], "caution": "Some of these results are doubtful; see the notes after them.", "structure": {"cell": {"a": 3.868, "c": 5.691}, "sites": [["Cu", "1a", 0, 0, 0], ["Al", "1b", 0.5, 0.5, 0], ["Se", "2g", 0, 0.5, 0.2667]], "relaxed_in": "r²SCAN+rVV10", "starting_structure": "a calculated one from the Alexandria database"}, "values": {"conductivity_W_per_m_K": null}, "ground_state": {"method": "r²SCAN+rVV10", "program": "dft", "energy_above_hull_meV_per_atom": 100, "magnetic_order": "none"}, "notes_on_the_results": {"notes": ["The conductivity isn't settled, since at 600 K the calculated widths of its phonons are on average 12.5% of their frequencies, and we trust this perturbation theory only up to 8%. Without four-phonon scattering, whose calculated rates are unsure once they are so high, the mean width would be 5.8%. The fitted force constants give no imaginary phonon.", "Much of the heat would pass by tunnelling between modes, which this method overestimates in a crystal of weakly bound layers, chains or molecules. The solution itself came to 0.86 W/(m K), as a mean over directions. That and the figures below may be far off, and count as no values. In our tests, crystals that were too anharmonic mostly came out at 0.4 to 0.9 times their measured conductivities, but CuI at 4 times. The force constants were fitted to the forces in 128 randomly displaced supercells, with Born charges found by perturbation theory with r²SCAN.", "By direction, the solution came to 1.10 W/(m K) in the plane of a and b, and 0.36 along c. The lowest isn't settled, since much of it is tunnelling between modes, which this method overestimates across weakly bound layers or chains.", "The heat capacity is 1.91 MJ/(m³ K). In displacements as large as classical thermal motion's, the cubic forces are 29% of the harmonic ones. The strongest bonds set that figure, which says little of a loosely held atom. Over all the modes, most of which carry little heat, the phonons' widths are on average 12.5% of their frequencies, and would be 5.8% without four-phonon scattering. Four-phonon collisions make 51% of the scattering of those that carry the heat.", "Half of the heat is carried by phonons below 35 cm⁻¹, and nine tenths below 117, in a spectrum that reaches 387 and whose widest gap runs from 205 to 280. Half is carried by free paths of over 4.2 nm, in modes that hold 1.7% of the heat capacity. Half is carried by phonons that are faster than 1.8 km/s, and half by those that live longer than 2.5 ps. These medians follow whichever modes still carry the heat, so more scattering can raise them.", "By frequency, in steps of 20 cm⁻¹ from zero, the shares of the heat are 20, 35, 17, 11, 5, 2, 2, 1, 1 and 1%, with 5% above 200. By branch, counted from the lowest at each wavevector, the first 6 carry 25, 35, 18, 8, 7 and 1%, and the other 6 together 6%.", "These are the 8 modes with the largest shares of the heat on this mesh of 3,757 wavevectors, each with its number of equivalent wavevectors, its frequency, speed and lifetime, and their joint share: branch 3 at q = (0, 0, 1/13), ×2, 11 cm⁻¹, 2.3 km/s, 86 ps, 2.9%; branch 3 at q = (1/17, 0, 1/13), ×8, 26 cm⁻¹, 4.1 km/s, 6.4 ps, 2.7%; branch 2 at q = (2/17, 1/17, 1/13), ×16, 28 cm⁻¹, 3.4 km/s, 6.3 ps, 2.6%; branch 2 at q = (1/17, 0, 0), ×4, 9 cm⁻¹, 1.8 km/s, 55 ps, 2.6%; branch 2 at q = (1/17, 0, 1/13), ×8, 12 cm⁻¹, 1.7 km/s, 33 ps, 2.3%; branch 2 at q = (1/17, 1/17, 1/13), ×8, 24 cm⁻¹, 2.8 km/s, 12 ps, 2.1%; branch 3 at q = (1/17, 0, 0), ×4, 24 cm⁻¹, 4.5 km/s, 5.8 ps, 1.8%; branch 1 at q = (1/17, 0, 0), ×4, 7 cm⁻¹, 1.4 km/s, 53 ps, 1.6%. The modes nearest Γ also stand for the longer waves that the mesh misses, so their shares, and those of the lowest frequencies, depend on the mesh. The four-phonon rates are sampled at random, so the lifetime and share of a mode that is scattered mostly that way can be far off.", "It would be 119% higher without four-phonon scattering, the same with one isotope of each element, and 3% lower by relaxation times, which treat every collision as resisting the flow. The rise without four-phonon scattering is more than those collisions' share suggests, partly since it rests on modes with little other scattering, which are sampled coarsely. Tunnelling between modes gives 20% of it, or 0.17 W/(m K), which is left out of the shares of the heat above. Our own correction for the longest sound waves, which phono3py's mesh samples poorly, gives 7% of the conductivity. In grains of 100 nm, whose walls scatter every phonon, it is 0.76 W/(m K), or 88% as much. That includes 0.17 W/(m K) of tunnelling, which was calculated again with the walls' scattering added to the modes' widths. Of the heat in those grains, tunnelling aside, half is carried below 42 cm⁻¹ and nine tenths below 136, and the lowest three branches carry 75%. Tunnelling isn't calculated again for the mean values without four-phonon scattering and with one isotope of each element, but is held at 0.17 W/(m K).", "By the fitted force constants, the lowest optical mode at Γ is 52 cm⁻¹, moving the atoms mostly perpendicular to c, with 61% of its kinetic energy on Se and 33% on Cu; and the lowest mode of the waves that double the cell, at Z, is 31 cm⁻¹, moving the atoms mostly perpendicular to c, with 50% of its kinetic energy on Se and 44% on Cu. Under 40 cm⁻¹ the fit can be off by tens of cm⁻¹, and can hide a weak instability. A mode can be low because its atoms are heavy, so these shares needn't show which atom is held most loosely.", "At 600 K its phonons are strongly damped. Heat then also shifts their frequencies, which is left out, and can change the value by a third or more.", "A separate calculation of its harmonic spectrum, by frozen waves, found no imaginary mode at its own wavevectors.", "The remaining notes are on the crystal's structure and ground state.", "The crystal lies 100 meV per atom above another structure of this formula, a measured one (COD 1542202) in space group I-42d."]}, "run_times": {"this_property": ["Drawing of randomly displaced supercells: 1 s on 4 vCPUs (Intel Xeon).", "r²SCAN+rVV10 single point, 90 runs: from 11 s (20 atoms, 12 k-points) to 27 s (24 atoms, 12 k-points) on 4 vCPUs (AMD EPYC), summing to 28 min.", "r²SCAN+rVV10 single point, 42 runs: from 8 s (24 atoms, 18 k-points) to 19 s (32 atoms, 3×3×3 k-mesh) on 16 vCPUs (AMD EPYC), summing to 8.0 min.", "r²SCAN DFPT permittivity and Born charges with their ground state (4 atoms, 245 k-points, 700-point k-mesh for the density and further k-points of its own for the field's response): 35 s on 4 vCPUs (AMD EPYC).", "phono3py and FourPhonon, phonon Boltzmann transport with three-phonon scattering and randomly sampled four-phonon processes, after a fit of force constants to given forces (4 atoms, 3,757 three-phonon q-points): 2.2 min on 16 vCPUs (Intel Xeon).", "Together these used 4.6 vCPU-hours."]}}